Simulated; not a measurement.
{"formula": "Y3Si2O6Cl5", "space_group": "C2/m", "property": "Bader charges", "method": {"name": "r²SCAN, with Bader's analysis of the density", "program": "our DFT code", "known_error": "In our tests on over 100 crystals, our DFT code's and VASP's mean charges of an element differed by 0.01 e in the median, and by about 0.3 e at most, in perchlorates, where our DFT code's match a calculation with all the electrons."}, "notes": ["Sites are numbered by element in the order of the structure's list, and are given only where an element's atoms differ by 0.05 e or more.", "A Bader charge is not an oxidation state: in a salt it's usually smaller, and in an alloy it also counts how the atoms share the space.", "Our own script averages the atoms' charges, and gives any maximum of the density on a bond between two like atoms of a non-metal or metalloid to those atoms.", "The remaining notes are on the crystal's structure and ground state.", "The gap in r²SCAN is typically 20 to 30% too narrow, by our tests."], "values": {"mean_charges_e": {"Y": 2.28, "Si": 3.34, "O": -1.62, "Cl": -0.76}, "charges_of_unlike_sites_e": {"O1": -1.71, "O2": -1.69, "O3": -1.58, "O4": -1.58}, "mean_basin_volumes_Å3": {"Y": 13.4, "Si": 2.7, "O": 16.2, "Cl": 32.3}}, "structure": {"cell": {"a": 10.576, "b": 10.384, "c": 11.619, "beta": 103.26}, "sites": [["Y", "4e", 0.25, 0.25, 0], ["Y", "8j", 0.1671, 0.2487, 0.67], ["Si", "8j", 0.0364, 0.1452, 0.1444], ["O", "4g", 0, 0.1399, 0], ["O", "4i", 0.0483, 0, 0.1956], ["O", "8j", 0.0874, 0.2194, 0.8284], ["O", "8j", 0.1744, 0.2183, 0.1716], ["Cl", "4i", 0.2218, 0, 0.6656], ["Cl", "4i", 0.3131, 0, 0.003], ["Cl", "4i", 0.3773, 0, 0.3578], ["Cl", "8j", 0.1055, 0.2201, 0.4205]], "relaxed_in": "r²SCAN", "starting_structure": "a measured one from the Crystallography Open Database"}, "ground_state": {"method": "r²SCAN", "program": "our DFT code", "energy_above_hull_meV_per_atom": 2, "magnetic_order": "none"}, "notes_on_the_results": {"notes": ["The basins leave out 2% of the cell, where the density is under 0.001 electrons per bohr³."]}, "run_times": {"this_property": ["Our DFT code, r²SCAN single point with Bader charges (32 atoms, 72 k-points): 26 s on 16 vCPUs (AMD EPYC)."]}}